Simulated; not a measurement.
{"material": "V₅Si₃ on Ga₂AsP(001)", "family": "metallic compounds on III–V and II–VI semiconductors", "design": {"semiconductor": "Ga2AsP", "face": "(001)", "contact": "V5Si3"}, "name": "V₅Si₃ on Ga₂AsP(001)", "semiconductor": "Ga2AsP", "semiconductor_face": "(001)", "contact": "V5Si3", "contact_structure": "relaxed from COD 1539602", "contact_space_group": "I4/mcm", "spin": "none, so any magnetic order is left out", "terminating_element": null, "segregated_element": null, "method": "Periodic cells of alternating semiconductor and contact, each with two interfaces and its own orientation of the contact, which takes the strain. The learned potential PET-MAD chose each cell's endings and arrangement. Our DFT code then relaxed all but the semiconductor's middle in r²SCAN (PAW, 480 eV). A barrier joins r²SCAN's Fermi level to the bulk's HSE06 band edges through the electrostatic potential in that middle, with spin–orbit coupling in the valence edge. It and the interface energy are means of the cell's two interfaces. The interface energy is against the bulk semiconductor and the strained contact, whose strain energy is the learned potential's, at the chemical potentials given, which are in the middle of any range that is left free, and against the pure element for any added atoms. That with no reservoir has each cell at the potentials that favour it least, of those that the two crystals allow with the difference between the two mixed elements held as given. A relaxation has settled once its forces are under 0.12 eV/Å and the next step promises under 0.03 eV, or once they are under 0.35 eV/Å and two steps have gained under 0.03 eV.", "check_against_measurements": {"summary": "This method failed its comparison with measurements on such contacts. Against 47 published barriers of cleanly laid contacts on III–V crystals, nearly all pure metals and two on an antimony-covered face, it was 0.30 eV off (root mean square), and 0.19 eV too low on average. The difference between two contacts on one crystal was 0.22 eV off, which is worse than the 0.17 eV of predicting none, though the difference between two semiconductors under one metal did beat that. These compounds, the ordered alloys and interface energies are unchecked. So these values are this method's, and aren't known to be a real contact's.", "properties": {}}, "notes": ["with one cell, the barrier is that of the arrangement found, and another search could give a different one", "arsenic's chemical potential is against its layers as r²SCAN relaxed them, which lie much further apart than in grey arsenic", "every interface is clean and at 0 K; the search lets the outer 3 to 4 Å of each crystal mix, which for a reactive metal can take up most or all of the contact, as that may be only 11 Å thick", "the search is short and can miss the lowest arrangement, and the barriers have no image lowering or band bending", "the k-mesh is shifted to leave out the zone's centre, so states at a band's very edge aren't sampled; a negative barrier means that the Fermi level lies in the band, and its size is rough", "VASP supplied the band edges' small steps from the k-mesh to the true extrema, and the spin–orbit shift", "the two mixed elements' chemical potentials differ as the energies of formation of GaAs and GaP do, or as nearly as the contact allows", "Ga₂AsP is an ordered crystal, which stands for the alloy with equal parts"], "caution": "Some of these results are doubtful; see the notes after them.", "electron_barrier_eV": 0.95, "hole_barrier_eV": 0.85, "hse06_band_gap_eV": 1.81, "interface_energy_J_per_m2": 1.28, "interface_energy_with_no_reservoir_J_per_m2": 1.97, "values_are": "means over the cells", "cells_without_a_result": 0, "barrier_standard_error_eV": 0.14, "barrier_standard_error_is": "from the 0.14 eV by which such a contact's cells usually scatter", "chemical_potentials_against_the_elements_eV": {"Ga": -0.44, "As": -0.44, "P": -0.59, "V": -0.5, "Si": -0.83}, "cells": [{"contact_face": "(100)", "contact_strains_percent": [-6.0, -6.4], "area_angstrom2": 77.2, "formula": "As25Ga45P25Si36V69", "electron_barrier_eV": 0.95, "hole_barrier_eV": 0.85, "interface_energy_J_per_m2": 1.28, "rough_electron_barriers_at_the_semiconductors_upper_and_lower_faces_from_the_field_in_its_middle_eV": [1.08, 0.83], "k_mesh": [4, 4, 1], "largest_force_eV_per_angstrom": 0.112, "relaxation_settled": true, "thickest_mixed_layer_angstrom": 0.8, "contact_atoms": 105, "contact_atoms_over_3.6_angstrom_from_the_semiconductors": 70, "structure_from_the_learned_potential": {"lattice_angstrom": [[-7.861, 3.931, 0.0], [-3.93, -7.861, 0.0], [-0.538, -4.325, 42.259]], "species": ["V", "V", "Si", "V", "V", "Si", "Si", "Si", "V", "V", "V", "V", "Si", "Si", "Si", "Si", "V", "V", "V", "V", "V", "V", "V", "V", "P", "P", "P", "P", "P", "V", "Ga", "Ga", "Ga", "Ga", "Ga", "As", "As", "As", "As", "As", "Ga", "Ga", "Ga", "Ga", "Ga", "P", "P", "P", "P", "P", "Ga", "Ga", "Ga", "Ga", "Ga", "As", "As", "As", "As", "As", "Ga", "Ga", "Ga", "Ga", "Ga", "P", "P", "P", "P", "P", "Ga", "Ga", "Ga", "Ga", "Ga", "As", "As", "As", "As", "As", "Ga", "Ga", "Ga", "Ga", "Ga", "P", "P", "P", "P", "P", "Ga", "Ga", "Ga", "Ga", "Ga", "As", "As", "As", "As", "As", "Ga", "Ga", "Ga", "Ga", "Ga", "P", "P", "P", "P", "P", "Ga", "Ga", "Ga", "Ga", "Ga", "V", "As", "As", "As", "As", "As", "V", "V", "V", "V", "V", "V", "V", "Si", "Si", "Si", "Si", "V", "V", "V", "V", "Si", "Si", "V", "Si", "Si", "V", "V", "V", "V", "V", "V", "V", "Si", "Si", "Si", "Si", "V", "V", "V", "V", "V", "V", "V", "V", "Si", "Si", "Si", "Si", "V", "V", "V", "V", "V", "V", "Si", "Si", "Si", "Si", "V", "V", "V", "V", "V", "V", "Si", "Si", "Si", "Si", "V", "V", "V", "V", "V", "V", "V", "V", "Si", "Si", "Si", "Si", "V", "V", "V", "V"], "cartesian_positions_angstrom": [[-5.316, -4.056, -16.424], [-4.316, -2.07, -16.408], [-9.247, -2.072, -16.381], [-3.386, -0.107, -16.376], [-6.347, -5.997, -16.376], [-10.261, -4.019, -16.347], [-7.306, 1.865, -16.334], [-8.254, -0.112, -16.335], [-2.654, -4.14, -15.633], [-0.745, -0.189, -15.562], [-7.977, -3.919, -15.543], [-6.039, -0.025, -15.458], [-6.046, -2.451, -14.81], [-4.629, -5.669, -14.741], [-4.153, 1.478, -14.735], [-2.606, -1.676, -14.726], [-6.206, 2.569, -14.247], [-10.355, -2.603, -14.252], [-8.13, -1.461, -14.25], [-8.433, 1.142, -14.208], [-3.993, -3.497, -13.82], [-6.526, -4.652, -13.669], [-4.57, -0.825, -13.585], [-2.278, 0.549, -13.55], [-7.972, 3.529, -13.221], [-8.708, -3.767, -13.159], [-6.392, 0.55, -12.985], [-9.871, -0.452, -12.92], [-5.567, -2.769, -12.376], [-4.409, 1.856, -12.345], [-8.079, 0.047, -11.302], [-3.331, -0.202, -11.225], [-3.78, -3.913, -11.146], [-7.342, -3.887, -11.103], [-0.827, -0.013, -11.018], [-7.948, 1.958, -9.775], [-3.954, 1.874, -9.798], [-3.945, -5.924, -9.806], [-7.85, -1.913, -9.802], [-3.814, -1.977, -9.649], [-9.828, -2.012, -8.338], [-5.943, 1.963, -8.351], [-5.88, -1.916, -8.331], [-5.882, -5.863, -8.313], [-1.923, -2.0, -8.183], [-9.828, -3.952, -6.984], [-1.962, -3.993, -6.94], [-5.908, -3.897, -6.982], [-5.896, 0.021, -6.971], [-1.957, 0.025, -6.95], [-7.861, -3.931, -5.61], [-7.861, 0.0, -5.61], [-3.93, -3.931, -5.61], [-3.93, 0.0, -5.61], [0.0, 0.0, -5.61], [-7.861, -1.965, -4.171], [-7.861, 1.965, -4.171], [-3.93, -1.965, -4.171], [-3.93, 1.965, -4.171], [-3.93, -5.896, -4.171], [-9.826, -1.965, -2.731], [-1.965, -1.965, -2.731], [-5.896, -1.965, -2.731], [-5.896, 1.965, -2.731], [-5.896, -5.896, -2.731], [-9.826, -3.931, -1.39], [-1.965, -3.931, -1.39], [-5.896, -3.931, -1.39], [-5.896, 0.0, -1.39], [-1.965, 0.0, -1.39], [-7.861, -3.931, -0.048], [-7.861, 0.0, -0.048], [-3.93, -3.931, -0.048], [-3.93, 0.0, -0.048], [0.0, 0.0, -0.048], [-7.861, -1.965, 1.39], [-7.861, 1.965, 1.39], [-3.93, -1.965, 1.39], [-3.93, 1.965, 1.39], [-3.93, -5.896, 1.39], [-9.826, -1.965, 2.83], [-1.965, -1.965, 2.83], [-5.896, -1.965, 2.83], [-5.896, 1.965, 2.83], [-5.896, -5.896, 2.83], [-9.826, -3.931, 4.172], [-1.965, -3.931, 4.172], [-5.896, -3.931, 4.172], [-5.896, 0.0, 4.172], [-1.965, 0.0, 4.172], [-7.861, -3.931, 5.513], [-7.861, 0.0, 5.513], [-3.93, -3.931, 5.513], [-3.93, 0.0, 5.513], [0.0, 0.0, 5.513], [-7.868, -1.973, 6.99], [-7.884, 1.949, 6.967], [-3.901, -1.98, 6.955], [-3.988, 1.979, 6.941], [-3.877, -5.881, 6.935], [-5.897, -5.831, 8.252], [-5.859, -2.019, 8.369], [-5.948, 2.033, 8.423], [-1.962, -2.004, 8.439], [-9.821, -1.984, 8.473], [-1.854, 0.101, 9.574], [-5.793, -0.016, 9.684], [-5.948, -3.984, 9.747], [-2.057, -3.96, 9.858], [-9.946, -3.931, 9.874], [-3.776, 0.008, 10.858], [-7.91, -3.953, 11.153], [-7.465, -0.554, 11.205], [-4.11, -7.218, 11.188], [-4.148, -4.445, 11.191], [-9.648, 0.114, 12.264], [-2.622, -1.469, 12.404], [-4.196, 1.856, 12.665], [-6.112, -2.123, 12.767], [-9.448, -2.465, 12.859], [-7.628, 1.338, 12.956], [-3.845, -5.842, 13.393], [-2.12, 0.79, 13.51], [-4.056, -3.165, 13.566], [-7.693, -3.713, 13.972], [-5.985, 2.761, 14.11], [-7.88, -1.014, 14.116], [-5.704, 0.203, 14.162], [-0.207, -0.193, 14.573], [-5.651, -4.793, 14.578], [-3.608, -0.925, 14.616], [-2.186, -4.158, 14.647], [-3.617, 1.547, 15.268], [-5.561, -2.342, 15.36], [-10.118, -2.601, 15.406], [-8.17, 1.376, 15.487], [-7.83, -2.451, 16.144], [-8.781, -4.432, 16.157], [-4.89, -6.412, 16.204], [-5.859, 1.478, 16.206], [-6.831, -0.49, 16.236], [-3.941, -4.433, 16.239], [-1.929, -0.506, 16.27], [-2.911, -2.479, 16.301], [-4.564, -0.399, 16.957], [-6.53, -4.329, 16.922], [-7.148, 3.346, 16.944], [-9.125, -0.598, 16.956], [-1.115, -2.133, 17.867], [-3.095, -6.067, 17.814], [-2.767, 1.162, 17.798], [-4.74, -2.779, 17.826], [-6.944, 0.781, 18.34], [-8.91, -3.152, 18.3], [-4.8, 2.166, 18.333], [-6.776, -1.776, 18.337], [-3.02, -1.176, 18.923], [-4.989, -5.116, 18.91], [-0.871, 0.207, 18.916], [-2.843, -3.739, 18.918], [-6.686, 3.106, 19.421], [-8.654, -0.824, 19.428], [-5.071, -0.166, 19.432], [-7.033, -4.092, 19.416], [-3.24, 1.382, 20.312], [-5.212, -2.55, 20.323], [-8.506, 1.558, 20.332], [-10.476, -2.372, 20.316], [-6.865, -0.493, 21.055], [-8.823, -4.419, 21.046], [-1.945, -0.494, 21.057], [-3.911, -4.425, 21.053], [-2.931, -2.46, 21.055], [-4.895, -6.389, 21.054], [-5.874, 1.476, 21.05], [-7.843, -2.46, 21.05], [-9.494, -0.406, 21.79], [-7.522, 3.526, 21.775], [-4.227, -0.583, 21.788], [-6.19, -4.511, 21.786], [-6.054, -2.124, 22.685], [-4.08, 1.804, 22.671], [-7.664, 1.149, 22.68], [-9.637, -2.792, 22.676], [-4.015, -3.155, 23.196], [-2.039, 0.78, 23.192], [-1.86, -1.779, 23.195], [-3.819, -5.694, 23.192], [-7.94, -1.182, 23.776], [-5.951, 2.751, 23.774], [-5.786, 0.193, 23.763], [-7.748, -3.726, 23.776], [-3.756, -0.829, 24.283], [-5.72, -4.749, 24.297], [-2.12, -4.097, 24.292], [-0.135, -0.172, 24.25], [-8.155, 1.379, 25.155], [-10.105, -2.556, 25.154], [-5.573, -2.371, 25.185], [-3.586, 1.555, 25.143]]}, "structure_relaxed_in_r2scan": {"lattice_angstrom": [[-7.861, 3.931, 0.0], [-3.93, -7.861, 0.0], [-0.54, -4.34, 42.259]], "species": ["V", "V", "Si", "V", "V", "Si", "Si", "Si", "V", "V", "V", "V", "Si", "Si", "Si", "Si", "V", "V", "V", "V", "V", "V", "V", "V", "P", "P", "P", "P", "P", "V", "Ga", "Ga", "Ga", "Ga", "Ga", "As", "As", "As", "As", "As", "Ga", "Ga", "Ga", "Ga", "Ga", "P", "P", "P", "P", "P", "Ga", "Ga", "Ga", "Ga", "Ga", "As", "As", "As", "As", "As", "Ga", "Ga", "Ga", "Ga", "Ga", "P", "P", "P", "P", "P", "Ga", "Ga", "Ga", "Ga", "Ga", "As", "As", "As", "As", "As", "Ga", "Ga", "Ga", "Ga", "Ga", "P", "P", "P", "P", "P", "Ga", "Ga", "Ga", "Ga", "Ga", "As", "As", "As", "As", "As", "Ga", "Ga", "Ga", "Ga", "Ga", "P", "P", "P", "P", "P", "Ga", "Ga", "Ga", "Ga", "Ga", "V", "As", "As", "As", "As", "As", "V", "V", "V", "V", "V", "V", "V", "Si", "Si", "Si", "Si", "V", "V", "V", "V", "Si", "Si", "V", "Si", "Si", "V", "V", "V", "V", "V", "V", "V", "Si", "Si", "Si", "Si", "V", "V", "V", "V", "V", "V", "V", "V", "Si", "Si", "Si", "Si", "V", "V", "V", "V", "V", "V", "Si", "Si", "Si", "Si", "V", "V", "V", "V", "V", "V", "Si", "Si", "Si", "Si", "V", "V", "V", "V", "V", "V", "V", "V", "Si", "Si", "Si", "Si", "V", "V", "V", "V"], "cartesian_positions_angstrom": [[-5.317, -4.045, -16.438], [-4.317, -2.058, -16.427], [-9.248, -2.061, -16.35], [-3.374, -0.088, -16.386], [-6.33, -5.987, -16.4], [-10.256, -4.009, -16.314], [-7.307, 1.878, -16.299], [-8.25, -0.103, -16.286], [-2.657, -4.127, -15.619], [-0.74, -0.172, -15.534], [-7.963, -3.902, -15.534], [-6.024, -0.012, -15.462], [-6.017, -2.422, -14.812], [-4.66, -5.652, -14.713], [-4.134, 1.511, -14.744], [-2.605, -1.681, -14.752], [-6.207, 2.582, -14.224], [-10.375, -2.57, -14.235], [-8.132, -1.495, -14.235], [-8.438, 1.159, -14.194], [-3.978, -3.485, -13.814], [-6.543, -4.589, -13.642], [-4.52, -0.783, -13.618], [-2.301, 0.532, -13.526], [-8.017, 3.472, -13.192], [-8.721, -3.743, -13.146], [-6.363, 0.552, -13.003], [-9.838, -0.441, -12.911], [-5.547, -2.685, -12.393], [-4.387, 1.895, -12.351], [-8.029, 0.043, -11.32], [-3.368, -0.201, -11.207], [-3.773, -3.915, -11.154], [-7.343, -3.896, -11.105], [-0.856, 0.008, -11.009], [-7.949, 1.961, -9.771], [-3.969, 1.861, -9.771], [-3.953, -5.914, -9.797], [-7.831, -1.923, -9.793], [-3.829, -1.986, -9.639], [-9.824, -2.011, -8.34], [-5.947, 1.963, -8.341], [-5.883, -1.925, -8.304], [-5.894, -5.861, -8.309], [-1.924, -2.008, -8.182], [-9.83, -3.949, -6.975], [-1.96, -3.996, -6.934], [-5.905, -3.904, -6.963], [-5.902, 0.019, -6.958], [-1.957, 0.021, -6.945], [-7.861, -3.931, -5.61], [-7.861, 0.0, -5.61], [-3.93, -3.931, -5.61], [-3.93, 0.0, -5.61], [0.0, 0.0, -5.61], [-7.861, -1.965, -4.171], [-7.861, 1.965, -4.171], [-3.93, -1.965, -4.171], [-3.93, 1.965, -4.171], [-3.93, -5.896, -4.171], [-9.826, -1.965, -2.731], [-1.965, -1.965, -2.731], [-5.896, -1.965, -2.731], [-5.896, 1.965, -2.731], [-5.896, -5.896, -2.731], [-9.826, -3.931, -1.39], [-1.965, -3.931, -1.39], [-5.896, -3.931, -1.39], [-5.896, 0.0, -1.39], [-1.965, 0.0, -1.39], [-7.861, -3.931, -0.048], [-7.861, 0.0, -0.048], [-3.93, -3.931, -0.048], [-3.93, 0.0, -0.048], [0.0, 0.0, -0.048], [-7.861, -1.965, 1.39], [-7.861, 1.965, 1.39], [-3.93, -1.965, 1.39], [-3.93, 1.965, 1.39], [-3.93, -5.896, 1.39], [-9.826, -1.965, 2.83], [-1.965, -1.965, 2.83], [-5.896, -1.965, 2.83], [-5.896, 1.965, 2.83], [-5.896, -5.896, 2.83], [-9.826, -3.931, 4.172], [-1.965, -3.931, 4.172], [-5.896, -3.931, 4.172], [-5.896, 0.0, 4.172], [-1.965, 0.0, 4.172], [-7.861, -3.931, 5.513], [-7.861, 0.0, 5.513], [-3.93, -3.931, 5.513], [-3.93, 0.0, 5.513], [0.0, 0.0, 5.513], [-7.864, -1.968, 6.974], [-7.886, 1.954, 6.964], [-3.9, -1.972, 6.94], [-3.991, 1.975, 6.942], [-3.881, -5.881, 6.927], [-5.898, -5.844, 8.256], [-5.854, -2.009, 8.36], [-5.95, 2.029, 8.432], [-1.973, -1.99, 8.443], [-9.82, -1.954, 8.465], [-1.871, 0.105, 9.583], [-5.83, -0.024, 9.685], [-5.941, -3.979, 9.719], [-2.072, -3.937, 9.832], [-9.94, -3.906, 9.844], [-3.811, 0.018, 10.868], [-7.898, -3.884, 11.115], [-7.554, -0.653, 11.144], [-4.091, -7.204, 11.202], [-4.162, -4.369, 11.214], [-9.664, 0.145, 12.271], [-2.586, -1.436, 12.386], [-4.19, 1.871, 12.628], [-6.144, -2.162, 12.732], [-9.465, -2.467, 12.856], [-7.598, 1.296, 12.907], [-3.849, -5.854, 13.442], [-2.101, 0.794, 13.502], [-4.035, -3.122, 13.569], [-7.728, -3.755, 13.916], [-6.009, 2.753, 14.082], [-7.879, -0.995, 14.097], [-5.698, 0.158, 14.142], [-0.207, -0.178, 14.638], [-5.652, -4.771, 14.595], [-3.57, -0.93, 14.623], [-2.201, -4.18, 14.65], [-3.598, 1.532, 15.269], [-5.55, -2.337, 15.376], [-10.126, -2.604, 15.439], [-8.163, 1.376, 15.495], [-7.828, -2.461, 16.111], [-8.781, -4.444, 16.13], [-4.894, -6.398, 16.251], [-5.86, 1.469, 16.168], [-6.834, -0.491, 16.223], [-3.933, -4.434, 16.281], [-1.931, -0.507, 16.306], [-2.912, -2.486, 16.328], [-4.583, -0.391, 16.949], [-6.548, -4.322, 16.932], [-7.126, 3.329, 16.962], [-9.111, -0.604, 16.934], [-1.11, -2.142, 17.88], [-3.093, -6.074, 17.835], [-2.774, 1.155, 17.824], [-4.747, -2.768, 17.846], [-6.934, 0.778, 18.325], [-8.9, -3.154, 18.278], [-4.812, 2.16, 18.305], [-6.784, -1.779, 18.311], [-3.015, -1.184, 18.94], [-4.985, -5.12, 18.928], [-0.876, 0.198, 18.942], [-2.85, -3.742, 18.936], [-6.68, 3.103, 19.425], [-8.648, -0.824, 19.425], [-5.07, -0.171, 19.429], [-7.037, -4.099, 19.413], [-3.223, 1.373, 20.327], [-5.198, -2.563, 20.333], [-8.513, 1.557, 20.347], [-10.482, -2.37, 20.326], [-6.86, -0.497, 21.058], [-8.821, -4.426, 21.054], [-1.944, -0.499, 21.068], [-3.91, -4.43, 21.064], [-2.929, -2.465, 21.062], [-4.892, -6.395, 21.063], [-5.873, 1.47, 21.054], [-7.841, -2.467, 21.053], [-9.503, -0.405, 21.795], [-7.528, 3.527, 21.782], [-4.218, -0.593, 21.779], [-6.178, -4.52, 21.784], [-6.054, -2.128, 22.694], [-4.082, 1.801, 22.678], [-7.655, 1.142, 22.696], [-9.627, -2.798, 22.688], [-4.002, -3.157, 23.196], [-2.034, 0.776, 23.192], [-1.858, -1.784, 23.188], [-3.821, -5.698, 23.188], [-7.928, -1.189, 23.803], [-5.944, 2.747, 23.809], [-5.784, 0.191, 23.799], [-7.752, -3.729, 23.821], [-3.758, -0.829, 24.28], [-5.715, -4.744, 24.298], [-2.107, -4.112, 24.294], [-0.129, -0.183, 24.253], [-8.147, 1.365, 25.175], [-10.084, -2.57, 25.159], [-5.588, -2.362, 25.207], [-3.601, 1.565, 25.141]]}}], "notes_on_the_results": {"notes": ["in cell 1 the two interfaces together are rich in the semiconductor's anions, as the search could choose among a face's endings and add atoms; a real contact with fewer to draw on could have another barrier", "the search could add or remove atoms at the chemical potentials given, as if from a reservoir, and the interface energy includes what that gained; had the two crystals been their only source, with pure elements left over or the alloy's proportions shifted, the same cells would give 1.97 J/m², or less if those elements reacted in turn", "along (001) this ordered alloy is a stack of pure planes, and the search tried only three of each face's four endings, so which parent compound's layer meets the contact, and a surplus of up to a plane, may come from that limit or from only a slight preference"]}, "run_times": ["structure search with the learned potential PET-MAD (200 atoms): 1,102 s on 16 vCPUs (AMD EPYC).", "r²SCAN relaxation in our DFT code (200 atoms): 335 s on 16 vCPUs (AMD EPYC).", "r²SCAN single point in our DFT code (200 atoms): 1,015 s on 60 vCPUs (AMD EPYC)."]}